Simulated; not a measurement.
{"formula": "Ba6Ge25", "space_group": "P4_132", "property": "a calculation that gave no result", "of": "relaxed structure and ground state", "method": {"name": "LAK", "program": "VASP 6.6.1", "in_general": "The crystal is relaxed with density functional theory in VASP, a plane-wave PAW code, using LAK, a meta-GGA functional, with spin. DFT starts from a learned potential's guess (PET-MAD or PET-OMat) where that lies near the starting structure, and from the starting structure too where the guess goes far. A few collinear magnetic orders are tried wherever a moment survives, and the relaxation keeps the starting symmetry unless such an order lowers it. All this is at 0 K, for perfectly ordered crystals, without zero-point energy, spin–orbit coupling, a Hubbard U or long-range dispersion forces. VASP gives the energies, forces and stresses, and our own optimiser moves the atoms and the cell, with the stress corrected for the finite cutoff."}, "notes": ["Its times may leave out other runs that it had begun."], "structure": {"relaxed_in": null, "starting_structure": "a measured one from the Crystallography Open Database", "before_relaxation": {"space_group": "P4_132", "cell": {"a": 14.556}, "sites": [["Ba", "4a", 0.375, 0.375, 0.375], ["Ba", "8c", 0.0607, 0.0607, 0.0607], ["Ba", "12d", 0.125, 0.1887, 0.4387], ["Ge", "8c", 0.2182, 0.2182, 0.2182], ["Ge", "8c", 0.8249, 0.8249, 0.8249], ["Ge", "12d", 0.125, 0.8309, 0.0809], ["Ge", "24e", 0.0001, 0.2962, 0.0429], ["Ge", "24e", 0.0101, 0.3767, 0.3147], ["Ge", "24e", 0.0834, 0.5847, 0.6468]]}}, "notes_on_the_results": {"notes": ["It was stopped before it finished."]}, "run_times": {"this_calculation": ["The learned potential PET-MAD, first guess at the structure, which DFT may not use (124 atoms): 21 s on 4 vCPUs (AMD EPYC).", "VASP, LAK single point (124 atoms, 4 k-points, spin-polarised, light settings): 2.6 h on 16 vCPUs (AMD EPYC).", "The learned potential PET-OMat, finite-difference Hessian to precondition DFT's relaxation (124 atoms): 26 s on 4 vCPUs (AMD EPYC).", "VASP, LAK relaxation, unfinished (124 atoms, 2×2×2 k-mesh): 5.0 h on 32 vCPUs (AMD EPYC).", "Together these used 201 vCPU-hours."]}}